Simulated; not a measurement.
{"formula": "Mn3Sn", "space_group": "P6_3/mmc", "property": "the elastic constants, and the bulk, shear and Young's moduli", "method": {"name": "small strains, starting from the crystal as relaxed in vdW-DF-cx", "program": "VASP 6.6.1", "run_in": "vdW-DF-cx", "as_run": ["VASP strained the relaxed crystal, in vdW-DF-cx."], "in_general": "The cell is strained slightly along each independent direction, its atoms are relaxed, and the elastic constants are read from the stresses, in the ground state's own method and magnetic order. The moduli are Hill's means for a dense polycrystal at 0 K. They say how a perfect crystal gives at first, and nothing of when it yields or breaks. Our DFT code, VASP or ABINIT gives the forces and stresses, and our own scripts fit the constants to them. Outside our DFT code they also relax the atoms, and they correct VASP's stress for its cutoff.", "caveats": ["Real crystals have a little extra Mn on the Sn sites. This is the ideal Mn₃Sn."]}, "notes": ["VASP strained the relaxed crystal, in vdW-DF-cx."], "structure": {"cell": {"a": 5.415, "c": 4.312}, "sites": [["Mn", "6h", 0.8456, 0.6912, 0.25], ["Sn", "2c", "1/3", "2/3", 0.25]], "relaxed_in": "vdW-DF-cx", "starting_structure": "a measured one from the Crystallography Open Database"}, "values": {"bulk_modulus_in_GPa": 131, "shear_modulus_in_GPa": 58, "Young's_modulus_in_GPa": 151}, "notes_on_the_results": {"notes": ["Elastic constants in GPa (atoms relaxed under strains of about 2%, x along a and y in the plane of a and b, averaged over magnetic domains): C₁₁ = 239, C₁₂ = 96.5, C₁₃ = 63.3, C₃₃ = 256, C₄₄ = 35.8.", "A polycrystal, by Hill's mean: bulk modulus 131 GPa, shear modulus 57.9 GPa, Young's modulus 151 GPa, Poisson's ratio 0.31."]}, "run_times": {"this_calculation": ["The learned potential PET-OMat, finite-difference Hessian to precondition DFT's relaxation, 7 runs (16 atoms): 12 to 13 s each on 4 vCPUs (AMD EPYC), summing to 90 s.", "VASP, vdW-DF-cx relaxation in a fixed cell for the elastic constants, 7 runs (16 atoms, 858 k-points, spin-polarised): from 58 min (2 steps) to 6.0 h (7 steps) on 32 vCPUs, summing to 25 h.", "Together these used 792 vCPU-hours."]}}